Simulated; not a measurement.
{"formula": "NaLiThBr6", "space_group": "P-31c", "property": "electric field gradients and quadrupole couplings", "method": {"name": "r²SCAN+rVV10", "program": "dft", "known_error": "In our tests on 74 crystals, 83 quadrupole couplings of various elements lay typically 10% from the measured ones, and within 25% four times in five, though small ones can be far off."}, "notes": ["The gradients are for atoms at rest. Vzz is the tensor's principal value of largest size. A coupling is the size of eQVzz/h, for the isotope's tabulated quadrupole moment Q (Stone, IAEA, INDC(NDS)-0833, 2021).", "Spin–orbit coupling is left out, which can move the gradients at and beside Th. In our tests it moved some heavy elements' by next to nothing, and Bi's in Bi₂Se₃ by over half.", "We haven't compared a gradient at Th with measurement, so the known error doesn't cover it.", "The remaining notes are on the crystal's structure and ground state.", "The gap of a halide in r²SCAN+rVV10 is typically 25 to 35% too narrow, by our tests.", "With spin–orbit coupling a gap in r²SCAN+rVV10 is usually too narrow, so it needn't be nearer the real one than the gap without."], "structure": {"cell": {"a": 7.026, "c": 12.985}, "sites": [["Na", "2b", 0, 0, 0], ["Li", "2c", "1/3", "2/3", 0.25], ["Th", "2d", "2/3", "1/3", 0.25], ["Br", "12i", 0.0111, 0.3537, 0.1271]], "relaxed_in": "r²SCAN+rVV10", "starting_structure": "a calculated one from the Alexandria database"}, "values": {"sites": {"Na": {"Vzz_1e21_V_per_m2": -0.011, "asymmetry": 0.0, "isotope": "23Na", "quadrupole_coupling_size_MHz": 0.028, "highest_NQR_line_MHz": 0.014}, "Li": {"Vzz_1e21_V_per_m2": -0.011, "asymmetry": 0.0, "isotope": "7Li", "quadrupole_coupling_size_MHz": 0.011, "highest_NQR_line_MHz": 0.005}, "Th": {"Vzz_1e21_V_per_m2": 4.04, "asymmetry": 0.0, "isotope": "229Th", "quadrupole_coupling_size_MHz": 304, "highest_NQR_line_MHz": 91.1}, "Br": {"Vzz_1e21_V_per_m2": -7.77, "asymmetry": 0.79, "Vzz_axis": "at 82° to its shortest bond (to Li)", "isotope": "79Br", "quadrupole_coupling_size_MHz": 58.0, "highest_NQR_line_MHz": 31.9}}}, "ground_state": {"method": "r²SCAN+rVV10", "program": "dft", "energy_above_hull_meV_per_atom": 21, "magnetic_order": "none"}, "notes_on_the_results": {"notes": ["By Löwdin's projections, Br's p orbital along the axis of Vzz holds 1.87 electrons, and the two across it 1.79 each on average. These counts move charge from anions to cations, so they compare only between sites with like neighbours, and to about 0.03 electron. In our tests an imbalance of under 0.2 electron followed the gradient poorly."]}, "run_times": {"this_property": ["r²SCAN+rVV10 single point with electric field gradients (18 atoms, 75 k-points): 32 s on 4 vCPUs (Intel Xeon).", "r²SCAN+rVV10 single point (18 atoms, 75 k-points): 36 s on 4 vCPUs (Intel Xeon).", "Together these used 4.5 vCPU-minutes."]}}